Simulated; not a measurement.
{"formula": "CsGa3", "space_group": "I-4m2", "property": "Pockels effect", "method": {"name": "r²SCAN perturbation theory for χ⁽²⁾, the Raman tensors, the Born charges and the vibrations at Γ, in a clamped cell at 0 K and at low optical frequency", "program": "The DFT code, with our own scripts for combining those by Veithen, Gonze and Ghosez's formula", "known_error": "The error of these figures isn't known, since our tests against measurement counted no such run."}, "caution": "Some of these results are doubtful; see the notes after them.", "values": {"largest_r_pm_per_V": null, "largest_n3r_pm_per_V": null, "largest_n3r_over_the_permittivity_along_the_field_pm_per_V": null}, "structure": {"cell": {"a": 6.396, "c": 15.265}, "sites": [["Cs", "2a", 0, 0, 0], ["Cs", "4f", 0, 0.5, 0.1274], ["Ga", "2b", 0, 0, 0.5], ["Ga", "8i", 0.2091, 0, 0.2253], ["Ga", "8i", 0.3077, 0, 0.389]], "relaxed_in": "r²SCAN", "starting_structure": "a calculated one from the Materials Project"}, "ground_state": {"method": "r²SCAN", "program": "dft", "energy_above_hull_meV_per_atom": 0, "magnetic_order": "none"}, "notes_on_the_results": {"notes": ["This run failed a check, so its figures are only in these notes, as calculated, and aren't given as values. In r²SCAN the least direct gap is only 0.53 eV, under our limit of 0.7 eV, below which a response of third order depends strongly on the gap, and may not be converged.", "The electrons' response keeps r²SCAN's own gap, which is about 0.6 eV on its k-mesh, though a mesh can miss the band edges. The cell is clamped, as above its acoustic resonances, so the part that a piezoelectric strain adds is left out.", "r in pm/V, with its electrons' and its ions' parts in brackets, and x, y and z along a, b and c: r₅₁ = −3.72 (−3.09, −0.63), r₁₃ = −3.31 (−2.10, −1.21), and symmetry gives the rest.", "The largest coefficient for any polarisation of the light and direction of the field is 4.15 pm/V, for light polarised at θ = 52° from z and φ = 0° from x, and a field at θ = 60° from z and φ = 0° from x. The clamped permittivity along that field is 32.3.", "Of that coefficient, taken as positive, the electrons give +3.24 pm/V and the ions +0.90. The ions' largest parts come from the vibrations at 75 cm⁻¹ (+0.32 pm/V, with its kinetic energy 84% on Ga and 16% on Cs), 146 cm⁻¹ (+0.28 pm/V, with 98% on Ga) and 172 cm⁻¹ (+0.15 pm/V, with 100% on Ga).", "The electrons' refractive index n at low frequency is 5.616 for light polarised across c and 4.630 along it. A field E changes the refractive index n by −n³rE/2.", "The product n³r reaches 618 pm/V, for light polarised at θ = 67° from z and φ = 0° from x, and a field at θ = 44° from z and φ = 0° from x. There n is 5.423 and r is 3.87 pm/V, of which the electrons give +2.82 pm/V and the ions +1.05. The ions' largest parts come from the vibrations at 146 cm⁻¹ (+0.55 pm/V, with its kinetic energy 98% on Ga) and 160 cm⁻¹ (−0.29 pm/V, with 100% on Ga).", "The ratio of n³r to the clamped permittivity along the field reaches 24.7 pm/V, for light polarised along a and a field along c. There n is 5.616, the clamped permittivity is 23.7, and r is 3.31 pm/V, of which the electrons give +2.10 pm/V and the ions +1.21. The ions' largest parts come from the vibrations at 146 cm⁻¹ (+0.90 pm/V, with its kinetic energy 98% on Ga) and 160 cm⁻¹ (−0.47 pm/V, with 100% on Ga).", "The remaining notes are on the crystal's structure and ground state.", "In r²SCAN, a gap as narrow as this crystal's is often half the real one, or less."]}, "run_times": {"this_property": ["r²SCAN DFPT Raman tensors and χ⁽²⁾ with their ground state (12 atoms, 4×4×4 k-mesh, 11×11×11 k-mesh for the density and further k-points of its own for the field's response): 2.5 h on 16 vCPUs (Intel Xeon).", "r²SCAN DFPT Γ-point phonons, permittivity and Born charges with their ground state (12 atoms, 147 k-points, 588-point k-mesh for the density and further k-points of its own for the field's response): 4.2 min on 16 vCPUs (AMD EPYC).", "Together these used 41 vCPU-hours."]}}